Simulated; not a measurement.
{"formula": "Cr2RuIr5", "space_group": "Amm2", "property": "electric field gradients and quadrupole couplings", "method": {"name": "r²SCAN", "program": "dft", "known_error": "These runs use the DFT code's usual PAW data, as the ground state did."}, "notes": ["The gradients are for atoms at rest. Vzz is the tensor's principal value of largest size. A coupling is the size of eQVzz/h, for the isotope's tabulated quadrupole moment Q (Stone, IAEA, INDC(NDS)-0833, 2021). A site's number counts its element's sites in the structure's order.", "Spin–orbit coupling is left out, which can move the gradients at and beside Ir. In our tests it moved some heavy elements' by next to nothing, and Bi's in Bi₂Se₃ by over half.", "The gradients are those of the magnetic state, whose order, uneven filling of the orbitals or slight distortion can give a site a gradient or an asymmetry that the structure's symmetry forbids. Where it makes a site's atoms differ, the largest is given. An NQR line leaves out the hyperfine field of that order, which would split it.", "The remaining notes are on the crystal's structure and ground state.", "r²SCAN puts the magnetic metals Cr, Fe and Co too low in energy beside many of their compounds, so one that has been made can seem unstable, most of all where that element is among its competing phases.", "The magnetic orders were compared without spin–orbit coupling, which is strong on Ru, and can change which is lowest.", "r²SCAN can give a metal moments that are too large, or that the real one lacks, and can choose the wrong order."], "caution": "Some of these results are doubtful; see the notes after them.", "structure": {"cell": {"a": 4.303, "b": 5.406, "c": 9.364}, "sites": [["Cr", "2a", 0, 0, 0], ["Cr", "2b", 0.5, 0, 0.3329], ["Ru", "2a", 0, 0, 0.4989], ["Ir", "2b", 0.5, 0, 0.8346], ["Ir", "4d", 0, 0.2482, 0.251], ["Ir", "4e", 0.5, 0.2486, 0.0821]], "relaxed_in": "r²SCAN", "starting_structure": "a calculated one from the Open Quantum Materials Database"}, "values": {"sites": {"Cr1": {"Vzz_1e21_V_per_m2": -0.68, "asymmetry": 0.52, "isotope": "53Cr", "quadrupole_coupling_size_MHz": 2.47, "highest_NQR_line_MHz": 1.29}, "Cr2": {"Vzz_1e21_V_per_m2": -0.98, "asymmetry": 0.07, "isotope": "53Cr", "quadrupole_coupling_size_MHz": 3.56, "highest_NQR_line_MHz": 1.78}, "Ru": {"Vzz_1e21_V_per_m2": -1.9, "asymmetry": 0.99, "isotope": "101Ru", "quadrupole_coupling_size_MHz": 21.2, "highest_NQR_line_MHz": 5.61}, "Ir1": {"Vzz_1e21_V_per_m2": 4.39, "asymmetry": 0.98, "isotope": "191Ir", "quadrupole_coupling_size_MHz": 86.6, "highest_NQR_line_MHz": 49.7}, "Ir2": {"Vzz_1e21_V_per_m2": 4.87, "asymmetry": 0.92, "Vzz_axis": "towards a neighbouring Cr", "isotope": "191Ir", "quadrupole_coupling_size_MHz": 96.1, "highest_NQR_line_MHz": 54.4}, "Ir3": {"Vzz_1e21_V_per_m2": -4.57, "asymmetry": 0.99, "isotope": "191Ir", "quadrupole_coupling_size_MHz": 90.1, "highest_NQR_line_MHz": 51.9}}}, "ground_state": {"method": "r²SCAN", "program": "dft", "energy_above_hull_meV_per_atom": 26, "magnetic_order": "ferrimagnetic"}, "notes_on_the_results": {"notes": ["By Löwdin's projections in the DFT code, Ir1's d orbitals hold 7.84 electrons, and dxy + dx²−y² − (dxz + dyz)/2 − dz² is −0.02, with z along the axis of Vzz; Ir2's d orbitals hold 7.85 electrons, and dxy + dx²−y² − (dxz + dyz)/2 − dz² is −0.02, with z along the axis of Vzz; Ir3's d orbitals hold 7.85 electrons, and dxy + dx²−y² − (dxz + dyz)/2 − dz² is +0.01, with z along the axis of Vzz. These counts move charge from anions to cations, so they compare only between sites with like neighbours, and to about 0.03 electron. A positive imbalance makes Vzz more positive, but uneven p orbitals, which aren't counted, often outweigh it.", "The gradient at Ir1, Ir2 and Ir3 is less sure than the known error says.", "At Cr1, Cr2 and Ru, a coarser mesh of k-points may change the gradient by up to a quarter, or by 0.04 × 10²¹ V/m² where it is small.", "Where the asymmetry is near 1, Vzz's sign and axis say little."]}, "run_times": {"this_property": ["r²SCAN single point with electric field gradients (8 atoms, 3,510 k-points, spin-polarised): 4.1 min on 16 vCPUs (Intel Xeon).", "r²SCAN single point with electric field gradients on a coarser k-mesh as a check (8 atoms, 1,728 k-points, spin-polarised): 1.9 min on 16 vCPUs (Intel Xeon).", "r²SCAN single point (8 atoms, 864 k-points, spin-polarised): 75 s on 16 vCPUs (AMD EPYC).", "Together these used 1.9 vCPU-hours."]}}